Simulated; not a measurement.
{"formula": "C", "space_group": "Fd-3m", "property": "point defect", "of": {"defect": "interstitial Fe"}, "method": {"name": "r²SCAN supercell at one k-point, searched from several starting structures in PBEsol, corrected for its size, and set against HSE06's band edges, with the energies of the states that are stable or nearly so from a larger supercell of 280 atoms", "program": "VASP 6.6.1, with our DFT code for the band edges and the permittivity, and pydefect 0.10.1 for the correction", "known_error": "Twenty-nine levels of Ti to Cu, nearly all in tetrahedral semiconductors, were 0.2 eV from measured ones on average, but both in gaps of over 3.5 eV were 0.8 too high; formation energies were 0.5 eV off for Schottky and Frenkel pairs, nearly all in halides, and a like calculation of neutral oxygen vacancies was 0.8 eV off; those tests had no larger supercell."}, "notes": ["The remaining notes are on the crystal's structure and ground state.", "A real form can lie above another if it is made at high pressure or temperature. DFT can also misrank two forms, as r²SCAN puts rutile above anatase, and hcp Co above bcc.", "The gap in r²SCAN is typically 20 to 30% too narrow, by our tests."], "caution": "Some of these results are doubtful; see the notes after them.", "values": {"host_band_gap_eV": 5.3, "stable_charges": [2, 1, 0, -1], "transition_levels": [{"charges": "+2/+1", "above_valence_band_eV": 0.26, "below_conduction_band_eV": 5.04}, {"charges": "+1/0", "above_valence_band_eV": 1.7, "below_conduction_band_eV": 3.61}, {"charges": "0/-1", "above_valence_band_eV": 3.52, "below_conduction_band_eV": 1.78}], "formation_energy_with_fermi_level_at_valence_band_top_eV": {"+2": 13.37, "+1": 13.62, "0": 15.32, "-1": 18.84, "-2": 24.36}, "formation_energy_with_fermi_level_in_mid_gap_eV": 15.32, "growth_for_these_energies": {"favours_the_defect": "most", "chemical_potentials_from_elements_at_0_K_eV": {"Fe": 0.0}, "in_equilibrium_with": ["elemental Fe"]}, "unpaired_electrons": {"+2": 0, "+1": 1, "0": 2, "-1": 1}, "capture_of_a_carrier": {"charge_before": -1, "captures": "hole", "zero_phonon_line_eV": 3.52, "relaxation_energy_eV": 0.12, "mean_phonon_energy_meV": 108, "huang_rhys_factor": 1.1, "classical_barrier_to_nonradiative_capture_eV": 25.22, "emission_peak_if_radiative_eV": 3.41, "emission_width_at_300_K_eV": 0.27}}, "structure": {"origin_choice": 2, "cell": {"a": 3.56}, "sites": [["C", "8a", 0.125, 0.125, 0.125]], "relaxed_in": "r²SCAN", "starting_structure": "a measured one from the Crystallography Open Database"}, "ground_state": {"method": "r²SCAN", "program": "our DFT code", "energy_above_hull_meV_per_atom": 113, "magnetic_order": "none"}, "notes_on_the_results": {"notes": ["Charges from +4 to −4 were calculated, in a supercell of 128 atoms whose images lie 10.1 Å apart. There, at one mean-value k-point, away from Γ, VASP relaxed 22 defect structures with PBEsol, and then, with r²SCAN, the best at each charge that the defect held. A relaxation stops, often at its first step in the second functional, once it is predicted to gain under 4 meV more in the first or 8 meV in the second, and that gain is counted. One that runs out of steps may have up to 50 meV left. The size correction (after Kumagai and Oba) uses a static permittivity of 5.8.", "Aligned by the mean electrostatic potential, HSE06's valence-band top lies 0.60 eV below r²SCAN's, and its conduction-band bottom 0.38 eV above r²SCAN's, whose gap is 4.32 eV with the supercell's settings. Unless it is said below, a deep level stays put while those edges move, so its depth changes by that edge's shift.", "With r²SCAN, VASP also relaxed the states that are stable or nearly so in a larger supercell, of 280 atoms whose images lie 12.8 Å apart, and corrected them likewise. That changed their energies by −0.12 eV at +2, −0.15 eV at +1, −0.32 eV at 0, −0.44 eV at −1 and −0.51 eV at −2. The results include those changes, while the structures, the relaxation that follows a capture and any other state's energy are the first cell's. Counting from the valence-band top, the first cell alone gave (+2/+1) at 0.29 eV; (+1/0) at 1.87 eV; (0/−1) at 3.64 eV. A still larger cell might move (+1/0), (0/−1) and the formation energy by up to as much again, either way.", "At a charge of +2, it has 10 C at 1.75 to 1.98 Å. At a charge of +1, with one unpaired electron and 59% of the atoms' spin on one Fe, it has 10 C at 1.74 to 2.03 Å. At a charge of 0, with two unpaired electrons and 59% of the atoms' spin on one Fe, it has 10 C at 1.72 to 2.03 Å. At a charge of −1, with one unpaired electron and 57% of the atoms' spin on one Fe, it has 10 C at 1.69 to 2.06 Å.", "At a charge of −1 the defect can capture a hole from the valence-band top, which frees 3.52 eV. The atoms then move, by 0.5 amu^½ Å in mass-weighted distance, and give 0.12 eV to phonons, so the emission peaks at 3.41 eV. By the forces that set off that motion, the phonons' mean energy is 108 meV, and so the Huang–Rhys factor is 1.1. That makes the band 0.26 eV wide at half its height in the cold, and 0.27 eV at 300 K. The two states' parabolas cross 25.2 eV up, which is the classical barrier to capture without light. Any error in HSE06's gap passes into these energies. Stiff modes rule the phonons' mean energy, so the Huang–Rhys factor is a lower bound. This isn't the light of a transition within Fe's own d or f shells, which wasn't calculated. In our tests in GaN, this method's emission peaks were 0.15 to 0.9 eV too low.", "Where Fe has a partly filled d or f shell, its levels are less sure, since r²SCAN misplaces such a shell. That near the valence-band top, and at so high a charge, (+2/+1) may not lie in the gap at all, given the error of the correction for the cell's size.", "With the Fermi level at the valence-band top, the formation energy is 31.39 eV at a charge of −3 and 38.67 eV at −4. By these runs those charges are never stable, and in a larger cell the defect may not keep them.", "The size correction reaches 1.7 eV in the first supercell, so the energy at a charge of +2 is less sure. The level (+2/+1) lies inside r²SCAN's own valence band, and would leave the gap if it moved with that edge to HSE06's. Only its likeliest places were calculated, so a lower one may have been missed. Only the nearest neighbours are listed, so longer bonds may be left out. HSE06 often makes so wide a gap too narrow, by a few tenths of an eV or, in the widest, by over 2 eV, so levels may lie further from one edge or both than is given, and one just inside the true gap may be missed. The edges' error also passes into the formation energies of charged states, and of those with a shallow or localised carrier.", "The functionals r²SCAN, HSE06 and DD-RSH-CAM agree that this defect can turn positive (a donor level) or negative (an acceptor level), and that it is stable at a charge of +2, +1, 0 and −1. A level counts here however deep it is, and needn't dope the crystal. Further charges may be stable in HSE06. Of the levels that can be compared, (0/−1) differs most: r²SCAN, HSE06 and DD-RSH-CAM put it 66%, 68% and 75% of the way up their gaps, and differ by 9% of the gap. These results aren't independent: each hybrid starts from r²SCAN's structures and spins and tries no other charge, and r²SCAN takes HSE06's band edges.", "Across a series of dopants between the atoms in this crystal, r²SCAN, HSE06 and DD-RSH-CAM mostly agree on the trend of the levels that all three give as values. Among 16 dopants, 144 pairs of those levels have the same charges and lie at least 5% of the gap apart in some functional, and all three put 138 of these pairs in the same order. That leaves out any level that one of them doesn't settle, on which they may agree less. On whether a dopant can turn positive, negative, both or neither anywhere in the gap, they agree for 16 of the 16 whose stable charges all three give.", "The remaining notes are on the crystal's structure and ground state.", "Another structure of this formula, a measured one (COD 1200018) in space group R-3m, whose strongest bonds, judged by their lengths, form layers, lies 113 meV per atom below the crystal."]}, "run_times": {"this_property": ["Our DFT code, r²SCAN single point (2 atoms, 9×9×9 k-mesh): 3 s on 4 vCPUs (AMD EPYC).", "Our DFT code, HSE06 single point with band energies (2 atoms, 432 k-points, bands at 2 k-points): 3 s on 16 vCPUs (Intel Xeon).", "Our DFT code, r²SCAN single point with band energies (2 atoms, 12×12×12 k-mesh, bands at 4 k-points): 2 s on 4 vCPUs (AMD EPYC).", "Our DFT code, r²SCAN DFPT Γ-point phonons, permittivity and Born charges with their ground state (2 atoms, 9×9×9 k-mesh, further k-points of its own for the field's response): 4 s on 4 vCPUs (AMD EPYC).", "pydefect, finite-size charge corrections, 32 runs: 1 to 3 s each on 4 vCPUs (AMD EPYC), summing to 74 s.", "Its runs, timed or not, include those on the perfect crystal, and any on an element, but not those behind its hull of competing phases."]}}